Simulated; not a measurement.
{"formula": "Sc4MgZnGa2", "space_group": "R-3m", "property": "orbital make-up of the electronic states", "method": {"name": "r²SCAN, with Löwdin's projections of the states", "program": "our DFT code", "known_error": "In our tests on 61 crystals, our DFT code and VASP agreed within 0.05 eV on a centre and 1 point on a share nine times in ten, but another choice of orbitals often changes a share by 10 to 60% of itself, and typically moves a centre by 0.1 eV, or by 0.3 for an early metal's d and 0.7 for a metal's p."}, "notes": ["Our DFT code projects the states on free atoms' orbitals, made orthogonal by Löwdin's method, and our own script averages over energy, so counts and shares are approximate.", "A shell's centre is the mean energy of the middle 80% of its filled states, over all its element's atoms, and its marks are the means around their 10% and 90% points. Its count includes its share of the bonds, so a formally empty shell has one too.", "In our tests against measurement (in arXiv:1505.05245 and arXiv:2007.11150), r²SCAN put the d states of Zn and Cd 1.6 to 3.2 eV too high.", "Energies are from the Fermi level, and states are counted down to −17 eV. A shell may have gaps between its marks, so its centre is a mean and needn't be a level. Weight in a distant band can pull a mark far out, and the centre too.", "Densities of states are of both spins, and are converged to about 5%, except beside narrow peaks and in dips. Those at the Fermi level are averaged over about 0.1 eV, so beside a steep edge they take in its tail.", "The rest of the states lies in shells that aren't named, such as most elements' outer s, or in no orbital, as between the atoms. Most metals' empty p shells aren't projected on, so their neighbours' counts and shares take in part of that weight.", "The d shell of Sc is wide enough to take in part of the neighbours' states, so its weight in the filled states and at the Fermi level can be too high."], "values": {"filled_shells": {"Sc 3d": {"electrons_per_atom": 2.0, "centre_eV": -1.57, "lower_mark_eV": -4.7, "upper_mark_eV": -0.2}, "Zn 3d": {"electrons_per_atom": 9.9, "centre_eV": -7.46, "lower_mark_eV": -7.5, "upper_mark_eV": -7.3}, "Ga 4s": {"electrons_per_atom": 1.3, "centre_eV": -6.66, "lower_mark_eV": -7.8, "upper_mark_eV": -4.1}, "Ga 4p": {"electrons_per_atom": 3.0, "centre_eV": -2.28, "lower_mark_eV": -4.6, "upper_mark_eV": -1.0}}, "states_at_the_fermi_level_per_eV_per_atom": 0.65, "mean_states_per_eV_per_atom_in_ranges_from_the_fermi_level": {"−1.5 to 0 eV": 0.56, "−0.3 to 0 eV": 0.67, "0 to 0.3 eV": 0.6, "0 to 1.5 eV": 0.91}, "shares_at_the_fermi_level_percent": {"Sc 3d": 84, "Ga 4p": 2, "the rest": 12}, "states_at_the_fermi_level_per_eV_per_atom_of_its_element": {"Sc 3d": 1.1, "Zn 3d": 0.023, "Ga 4s": 0.009, "Ga 4p": 0.062}}, "structure": {"cell": {"a": 4.776, "c": 23.456}, "sites": [["Sc", "6c", 0, 0, 0.1303], ["Sc", "6c", 0, 0, 0.3812], ["Mg", "3a", 0, 0, 0], ["Zn", "3b", 0, 0, 0.5], ["Ga", "6c", 0, 0, 0.2564]], "relaxed_in": "r²SCAN", "starting_structure": "a calculated one from the Alexandria database"}, "ground_state": {"method": "r²SCAN", "program": "our DFT code", "energy_above_hull_meV_per_atom": 27, "magnetic_order": "none"}, "notes_on_the_results": {"notes": ["Within 1.5 eV of the Fermi level the density of states, per eV and atom and averaged over about 0.1 eV, is highest (1.59) at the upper end of that range. Within 1.5 eV of the Fermi level it is lowest (0.41) at −0.45 eV."]}, "run_times": {"this_property": ["Our DFT code, r²SCAN single point with density of states (8 atoms, 9×9×9 k-mesh, 16×16×16 k-mesh for the density of states): 26 s on 16 vCPUs (AMD EPYC)."]}}